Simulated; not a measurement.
{"formula": "AgAlO2", "space_group": "P6_3/mmc", "property": "point defect", "of": {"defect": "O vacancy"}, "method": {"name": "DD-RSH-CAM supercell at one k-point, with the atoms held where r²SCAN left them after a search in PBEsol, and corrected for its size", "program": "VASP 6.6.1, with our DFT code for the band gap and the permittivities, and pydefect 0.10.1 for the correction", "known_error": "Seven anion vacancies' levels were 0.2 eV from measured ones on average."}, "notes": ["Charges from +2 to 0 were calculated, in a supercell of 96 atoms whose images lie 10.0 Å apart. There, at one mean-value k-point, away from Γ, VASP relaxed seven defect structures with PBEsol, and then, with r²SCAN, the best at each charge that the defect held. A relaxation stops, often at its first step in the second functional, once it is predicted to gain under 4 meV more in the first or 8 meV in the second, and that gain is counted. One that runs out of steps may have up to 50 meV left. The size correction (after Kumagai and Oba) uses a static permittivity of 8.1 to 11.0 by axis.", "In our tests on nine oxides of Zn, Cd or main-group metals, DD-RSH-CAM's gap was always wider than the measured one, by 0.7 eV on average. So this gap may be too wide, and levels may lie nearer one edge or both than is given.", "The remaining notes are on the crystal's structure and ground state.", "r²SCAN puts Cu's and Ag's filled d levels too high, so such a compound's gap is typically 0.8 to 1.5 eV too narrow, and can close."], "caution": "Some of these results are doubtful; see the notes after them.", "values": {"host_band_gap_eV": 3.53, "stable_charges": [2, 1, 0], "further_charges_may_be_stable": true, "transition_levels": [{"charges": "+2/+1", "above_valence_band_eV": 1.63, "below_conduction_band_eV": 1.9}, {"charges": "+1/0", "above_valence_band_eV": 2.25, "below_conduction_band_eV": 1.28}]}, "structure": {"cell": {"a": 2.88, "c": 12.26}, "sites": [["Ag", "2c", "1/3", "2/3", 0.25], ["Al", "2a", 0, 0, 0], ["O", "4f", "1/3", "2/3", 0.0779]], "relaxed_in": "r²SCAN", "starting_structure": "a measured one from the Crystallography Open Database"}, "ground_state": {"method": "r²SCAN", "program": "our DFT code", "energy_above_hull_meV_per_atom": 0, "magnetic_order": "none"}, "notes_on_the_results": {"notes": ["VASP then ran DD-RSH-CAM on three of the defect's structures and on the perfect cell, with the atoms held. Those are the states that were stable in r²SCAN or might become so, and the hybrid hasn't tested any other charge. The valence-band top is the perfect cell's highest level, moved by r²SCAN's step from its k-point to the true top, and the gap of 3.5 eV is DD-RSH-CAM's by our DFT code. DD-RSH-CAM's share of exact exchange falls from 100% at short range to 19% at long range, which is the inverse of the crystal's electronic permittivity, and is half way between at 0.3 Å.", "As the Fermi level rises through the gap, the defect's charge goes from +2 to +1, then 0. (+2/+1) lies 1.63 eV above the valence-band top and 1.90 eV below the conduction-band bottom. (+1/0) lies 2.25 eV above the valence-band top and 1.28 eV below the conduction-band bottom. No negative state was found to be stable in the gap.", "Counting from the valence-band top, the study from r²SCAN's energies, in HSE06's gap of 2.8 eV, has (+2/+1) at 1.22 eV; (+1/0) at 1.68 eV. That puts (+2/+1) 1.63 eV and (+1/0) 1.16 eV below HSE06's conduction-band bottom.", "At a charge of +2, its 3 nearest Al (at first 1.92 Å away) move about 0.25 Å outwards, and its nearest Ag (at first 2.11 Å away) moves about 0.05 Å inwards. At a charge of +1, with one unpaired electron, its 3 nearest Al (at first 1.92 Å away) move about 0.15 Å outwards, and its nearest Ag (at first 2.11 Å away) moves about 0.2 Å inwards. At a charge of 0, its 3 nearest Al (at first 1.92 Å away) move about 0.1 Å outwards, and its nearest Ag (at first 2.11 Å away) moves about 0.6 Å inwards.", "No run was made at a negative charge, since the search stops where PBEsol shows no level of the defect's own for more electrons, so such a state isn't ruled out."]}, "run_times": {"this_property": ["Our DFT code, r²SCAN DFPT permittivity and Born charges with their ground state (8 atoms, 300 k-points, further k-points of its own for the field's response): 9 s on 16 vCPUs (AMD EPYC).", "Our DFT code, RPA@r²SCAN dielectric matrix at one q-point with its ground state (8 atoms, 9 k-points, 790 empty bands, 150 eV screening cutoff): 6 s on 4 vCPUs (AMD EPYC).", "Our DFT code, DD-RSH-CAM single point (8 atoms, 128 k-points): 12 s on 16 vCPUs (AMD EPYC).", "Our DFT code, DD-RSH-CAM's screened stand-in single point with band energies (8 atoms, 128 k-points, bands at 2 k-points): 24 s on 16 vCPUs (AMD EPYC).", "Our DFT code, r²SCAN single point (8 atoms, 128 k-points): 5 s on 4 vCPUs (AMD EPYC).", "Our DFT code, HSE06 single point with band energies (8 atoms, 128 k-points, bands at 2 k-points): 14 s on 16 vCPUs (AMD EPYC).", "Our DFT code, r²SCAN single point with band energies (8 atoms, 300 k-points, bands at 4 k-points): 5 s on 4 vCPUs (AMD EPYC).", "Our DFT code, r²SCAN DFPT Γ-point phonons, permittivity and Born charges with their ground state (8 atoms, 300 k-points, further k-points of its own for the field's response): 13 s on 16 vCPUs (AMD EPYC).", "pydefect, finite-size charge corrections, 8 runs: 2 to 3 s each on 4 vCPUs, summing to 21 s.", "Its runs, timed or not, include those on the perfect crystal, and the semilocal search for the defect's structures."]}}